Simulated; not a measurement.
{"formula": "AgBiZrS4", "space_group": "Imma", "property": "effective masses", "method": {"name": "r²SCAN without spin–orbit coupling or phonons, as the bare bands' conductivity masses, averaged over each edge's carriers at 300 K", "program": "The DFT code and BoltzTraP2 26.3.1", "known_error": "In our tests against HSE06 with spin–orbit coupling, r²SCAN's mean masses were 8% off for the electrons of 12 semiconductors and 13% off for the holes of nine, which were mostly too light."}, "notes": ["A carrier's mass is the harmonic mean over directions.", "The distance to the next band is the least at one k-point, among the states within 0.1 eV of the edge.", "Spin–orbit coupling on its heavy atoms can change the masses markedly.", "Coordinates of k are in the reciprocal axes of the conventional cell.", "The remaining notes are on the crystal's structure and ground state.", "r²SCAN puts Cu's and Ag's filled d levels too high, so such a compound's gap is typically 0.6 to 1.1 eV too narrow, and can close."], "structure": {"cell": {"a": 7.638, "b": 7.91, "c": 11.264}, "sites": [["Ag", "4e", 0, 0.25, 0.6313], ["Bi", "4a", 0, 0, 0], ["Zr", "4c", 0.25, 0.25, 0.25], ["S", "8h", 0, 0.0256, 0.2476], ["S", "8i", 0.2458, 0.25, 0.477]], "relaxed_in": "r²SCAN", "starting_structure": "a calculated one from the Alexandria database"}, "values": {"electron_mass_mₑ": 0.51, "electron_masses_by_direction_mₑ": {"along b": 0.37, "along a": 0.43, "along c": 1.2}, "electron_density_of_states_mass_mₑ": 0.53, "effective_density_of_conduction_states_at_300_K_per_cm3": 9.6e+18, "conduction_bottom_at": "Γ", "distance_to_the_next_conduction_band_eV": 0.75, "hole_mass_mₑ": 0.57, "hole_masses_by_direction_mₑ": {"along c": 0.38, "along a": 0.72, "along b": 0.81}, "hole_density_of_states_mass_mₑ": 0.87, "effective_density_of_valence_states_at_300_K_per_cm3": 2e+19, "valence_top_at": "zone-boundary point k = (0, 0, 1)", "distance_to_the_next_valence_band_eV": 0.05}, "ground_state": {"method": "r²SCAN", "program": "dft", "energy_above_hull_meV_per_atom": 0, "magnetic_order": "none"}, "run_times": {"this_property": ["r²SCAN single point with band energies (14 atoms, 3×3×3 k-mesh, bands at 38 k-points): 16 s on 4 vCPUs (AMD EPYC).", "r²SCAN single point with band energies, 5 runs (14 atoms, 3×3×3 k-mesh): from 12 s (bands at 169 k-points) to 21 s (bands at 320 k-points) on 16 vCPUs (AMD EPYC), summing to 83 s.", "BoltzTraP2, band interpolation and Boltzmann transport (14 atoms, 3 bands, 683 irreducible k-points): 24 s on 4 vCPUs (AMD EPYC).", "Together these used 25 vCPU-minutes."]}}